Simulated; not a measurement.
{"formula": "CrSnO4", "space_group": "I-4m2", "property": "Bader charges", "method": {"name": "r²SCAN+U (U = 1 eV on Cr), with Bader's analysis of the density", "program": "our DFT code", "known_error": "In our tests on over 100 crystals, our DFT code's and VASP's mean charges of an element differed by 0.01 e in the median, and by about 0.3 e at most, in perchlorates, where our DFT code's match a calculation with all the electrons."}, "notes": ["Sites are numbered by element in the order of the structure's list, and are given only where an element's atoms differ by 0.05 e or more.", "A Bader charge is not an oxidation state: in a salt it's usually smaller, and in an alloy it also counts how the atoms share the space.", "Our own script averages the atoms' charges, and gives any maximum of the density on a bond between two like atoms of a non-metal or metalloid to those atoms.", "Electrons between the atoms, as in an electride, count as an atom's unless the density has a maximum there.", "The values leave out spin–orbit coupling.", "The remaining notes are on the crystal's structure and ground state.", "r²SCAN+U can choose the wrong magnetic order, or give one to a crystal that really has none."], "caution": "The crystal's structure or ground state is in some doubt; see the notes after the results.", "values": {"mean_charges_e": {"Cr": 2.09, "Sn": 2.63, "O": -1.18}, "charges_of_unlike_sites_e": {"O1": -1.26, "O2": -1.1}, "mean_basin_volumes_Å3": {"Cr": 7.2, "Sn": 10.2, "O": 13.8}}, "structure": {"cell": {"a": 3.8, "c": 10.064}, "sites": [["Cr", "2a", 0, 0, 0], ["Sn", "2c", 0, 0.5, 0.25], ["O", "4e", 0, 0, 0.1927], ["O", "4f", 0, 0.5, 0.035]], "relaxed_in": "r²SCAN+U (U = 1 eV on Cr)", "starting_structure": "a calculated one from the Alexandria database"}, "ground_state": {"method": "r²SCAN+U", "program": "our DFT code", "energy_above_hull_meV_per_atom": 162, "magnetic_order": "ferromagnetic", "kind_of_order_is_decided_in_this_method": false}, "notes_on_the_results": {"notes": ["The remaining notes are on the crystal's structure and ground state.", "Another structure of this formula, one from Alexandria in space group P2_1/c, lies 93 meV per atom below the crystal.", "The magnetic order is undecided, since the lowest states are too close to rank with confidence.", "The Cr ions lie on a symmetry axis and, by a rough count from the net moment, may have their d level partly filled, and no run started from a Jahn–Teller distortion that alternates from ion to ion. So r²SCAN+U could have missed a gap that needs such a distortion, or an order of the orbitals or charges.", "The crystal comes out as a metal with its U, which suits insulators: a U favours moments, and an order of charges or orbitals that would open a gap can be missed."]}, "run_times": {"this_property": ["Our DFT code, r²SCAN+U single point with Bader charges (6 atoms, 1,200 k-points, spin-polarised): 45 s on 4 vCPUs (Intel Xeon)."]}}